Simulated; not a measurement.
{"formula": "Cs2RbRuO4", "space_group": "C2", "property": "altermagnetism and spin splitting", "method": {"name": "r²SCAN", "program": "dft", "known_error": "Its classing of a given order agreed with a second analysis for all 137 antiferromagnets in our tests, so it is as sure as the calculated order and structure."}, "notes": ["These values belong to the calculated collinear order, which may well not be the real one, and another order would have others.", "In the calculated order, spins are opposed in all of the Ru–Ru pairs at 5.92 Å and in none at 6.55 Å. The real crystal's pattern can be another.", "The remaining notes are on the crystal's structure and ground state.", "r²SCAN can choose the wrong magnetic order, or give one to a crystal that really has none."], "caution": "The crystal's structure or ground state is in some doubt; see the notes after the results.", "structure": {"cell": {"a": 9.046, "b": 7.644, "c": 6.973, "beta": 130.34}, "sites": [["Cs", "2a", 0, 0, 0], ["Cs", "2b", 0, 0.7244, 0.5], ["Rb", "2a", 0, 0.5018, 0], ["Ru", "2b", 0, 0.2119, 0.5], ["O", "4c", 0.1454, 0.3101, 0.8132], ["O", "4c", 0.185, 0.096, 0.5179]], "relaxed_in": "r²SCAN", "starting_structure": "a calculated one from the Alexandria database"}, "values": {"is_altermagnet": false, "largest_spin_moment_within_a_sphere_μB": 0.47}, "ground_state": {"method": "r²SCAN", "program": "dft", "energy_above_hull_meV_per_atom": 39, "magnetic_order": "antiferromagnetic"}, "notes_on_the_results": {"notes": ["It isn't an altermagnet, since a translation takes one spin's atoms to the other's, which makes the two spins' bands the same at every k-point. None of the orders that were searched is one.", "The remaining notes are on the crystal's structure and ground state.", "The crystal's relaxation began in space group I-4 with 8 atoms in the primitive cell, and didn't keep that symmetry.", "Without a U, the gap in r²SCAN of a compound with moments on an open d shell can be several times too narrow.", "The ground state leaves out spin–orbit coupling, which is strong on Ru, and can change or remove the moments, and with them the order and any gap."]}}